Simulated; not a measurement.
{"formula": "WSe2", "space_group": "P6_3/mmc", "property": "point defect", "of": {"defect": "Hf on W's site"}, "method": {"name": "HSE06 supercell at one k-point, with the atoms relaxed from where r²SCAN+rVV10 left them after a search in PBEsol, and corrected for its size", "program": "VASP 6.6.1, with our DFT code for the band gap and the permittivities, and pydefect 0.10.1 for the correction", "known_error": "Twelve levels of V to Ni in five semiconductors, none an oxide or halide, lay 0.2 eV too near the valence band on average and up to 0.75; those tests had no relaxation in the hybrid and no 4d or 5d guest. This method failed a later check on impurities of many sorts, though it would have passed without the cases in Ge. It missed 11 of 52 measured levels, and we allowed at most a fifth. With each missed one put at a band edge, it was off by 17% of the gap on average, and a guess of mid-gap by 24%. That leaves out 54 more, which it hadn't settled or hadn't been run for. Of the 33 in hosts other than Ge it missed 2, and was off by 9%, against that guess's 24%."}, "notes": ["Charges from +2 to −2 were calculated, in a supercell of 54 atoms whose images lie 9.9 Å apart. There, at one mean-value k-point, away from Γ, VASP relaxed 21 defect structures with PBEsol, and then, with r²SCAN+rVV10, the best at each charge that the defect held. A relaxation stops, often at its first step in the second functional, once it is predicted to gain under 4 meV more in the first or 8 meV in the second, and that gain is counted. One that runs out of steps may have up to 50 meV left. The size correction (after Kumagai and Oba) uses a static permittivity of 6.4 to 14.6 by axis.", "Each charge's spin was chosen at a k-point that splits degenerate levels, and in PBEsol unless another came close there, so a higher one may be the true one. An electron that might trap itself beside it wasn't sought. Only the nearest neighbours are listed, so longer bonds may be left out.", "Spin–orbit coupling is left out, though it is strong in the 5d shell of Hf, so any level or spin that involves that shell is less sure.", "The remaining notes are on the crystal's structure and ground state.", "The gap in r²SCAN+rVV10 is typically 20 to 30% too narrow, by our tests."], "structure": {"cell": {"a": 3.3, "c": 13.149}, "sites": [["W", "2c", "1/3", "2/3", 0.25], ["Se", "4f", "1/3", "2/3", 0.6233]], "relaxed_in": "r²SCAN+rVV10", "starting_structure": "a measured one from the Crystallography Open Database"}, "values": {"stable_charges": null, "transition_levels": null}, "ground_state": {"method": "r²SCAN+rVV10", "program": "our DFT code", "energy_above_hull_meV_per_atom": 0, "magnetic_order": "none"}, "notes_on_the_results": {"notes": ["The defect's levels aren't settled, since not every starting structure settled in the search for a distortion that traps a hole there. What follows is what came out all the same, and none of it is settled.", "VASP then relaxed the perfect cell and five of the defect's structures in HSE06, on the same lattice but without dispersion forces. The perfect cell's atoms moved by up to 0.02 Å, which gained 0.13 eV, and the defect's structures were given the same moves beforehand. The valence-band top is the perfect cell's highest level, moved by r²SCAN's step from its k-point to the true top. The gap of 1.52 eV is HSE06's by our DFT code on r²SCAN's structure, plus the 0.02 eV by which relaxing widened it at the cell's k-point. These values leave out spin–orbit coupling, which narrows the ground state's gap by 0.08 eV.", "As the Fermi level rises through the gap, the defect's charge goes from 0 to −1, then −2. (0/−1) lies 0.30 eV above the valence-band top and 1.22 eV below the conduction-band bottom. (−1/−2) lies 0.87 eV above the valence-band top and 0.65 eV below the conduction-band bottom.", "Counting from the valence-band top, the study from r²SCAN+rVV10's energies, in HSE06's gap of 1.50 eV on r²SCAN's structure, has (0/−1) at 0.31 eV; (−1/−2) at 0.80 eV.", "At a charge of 0, it has 6 Se at 2.59 Å, where W had 6 Se at 2.52 Å. At a charge of −1, with one unpaired electron and 80% of the atoms' spin on six W and one Hf, it has 6 Se at 2.59 Å, where W had 6 Se at 2.52 Å. At a charge of −2, it has 6 Se at 2.59 Å, where W had 6 Se at 2.52 Å.", "In HSE06 some of the charge is in a band at a charge of +2, so that state is left out.", "The defect's own relaxation in HSE06 gained 0.01 eV at +1, 0.00 eV at 0, 0.00 eV at −1 and 0.00 eV at −2.", "At a charge of −2 the defect can capture a hole from the valence-band top, which frees 0.87 eV. Its luminescence isn't settled, since its levels aren't, so these numbers are only for information. The atoms then move, by 0.6 amu^½ Å in mass-weighted distance, and give 0.02 eV to phonons, so the emission peaks at 0.85 eV. They relax too little within the cell for the phonons' energy to be told from noise, but by a classical estimate the band is 0.08 eV wide at half its height at 300 K. As it came, that energy is 22 meV, for a Huang–Rhys factor of 1.0, which is only for information. The two states' parabolas cross 7.9 eV up, which is the classical barrier to capture without light. Any error in HSE06's gap passes into these energies.", "Where Hf has a partly filled d or f shell, its levels are less sure, since its starting structures and spins come from semilocal functionals, and a hybrid too can misplace such a shell. Not every starting structure settled in the search for a distortion that traps a hole at a charge of 0, so a lower state at a charge of +1 may have been missed.", "No functional gave this defect settled charges or levels, so there are none to compare.", "Across a series of dopants on W's site in this crystal, r²SCAN+rVV10, HSE06 and DD-RSH-CAM mostly agree on the trend of the levels that all three give as values. Among 15 dopants, 109 pairs of those levels have the same charges and lie at least 5% of the gap apart in some functional, and all three put 108 of these pairs in the same order. That leaves out any level that one of them doesn't settle, on which they may agree less. On whether a dopant can turn positive, negative, both or neither anywhere in the gap, they agree for 13 of the 15 whose stable charges all three give."]}, "run_times": {"this_property": ["Our DFT code, r²SCAN single point, 2 runs (6 atoms): 4 s (363 k-points) and 6 s (98 k-points) on 4 vCPUs.", "Our DFT code, r²SCAN single point with band energies, 3 runs (6 atoms): from 4 s (98 k-points, bands at 27 k-points) to 15 s (243 k-points, bands at 4 k-points) on 4 vCPUs, summing to 28 s.", "Our DFT code, HSE06 single point with band energies (6 atoms, 128 k-points, bands at 3 k-points): 21 s on 16 vCPUs (AMD EPYC).", "Our DFT code, r²SCAN DFPT Γ-point phonons, permittivity and Born charges with their ground state (6 atoms, 128 k-points, further k-points of its own for the field's response): 44 s on 4 vCPUs (AMD EPYC 9R45).", "pydefect, finite-size charge corrections, 28 runs: 2 to 4 s each on 4 vCPUs (Intel Xeon), summing to 72 s.", "Its runs, timed or not, include those on the perfect crystal, and the semilocal search for the defect's structures."]}}